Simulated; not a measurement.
{"series": "β-Hydride elimination from OiPr in Ti(OiPr)3Z, in the gas", "what_changes": "the ligand Z, which stays", "about": "These values are gathered from the members' own records, and the series may have further members that aren't given here. A pair of members is compared in the methods that have both. The methods disagree on it if two put it in opposite orders, each by more than any stated margin, and it's otherwise too close to tell if one is within that margin. Signs are counted likewise. A percentage is null where the mean size is within the margin. Agreement between methods doesn't show that they're right.", "quantities": [{"quantity": "the reaction's enthalpy at 298 K, in kJ/mol", "methods_and_checks": ["Single points, in Gaussian bases, on PBE0-D3(BJ) structures, with shared vibrational and spin–orbit terms. CCSD(T) is in a triple-zeta basis, with MP2's correction to quadruple zeta. A member may never have been made. The check that follows covers only the members that are marked as within it. On 16 measured enthalpies of reductive elimination (of H2, CH4, SiH4 or a halogen, mostly from groups 13 and 14), ωB97M-V is off by a mean of 11 kJ/mol (3.7%), and passes the marks that were set beforehand."], "members": [{"member": "TiCp(OiPr)3 (Z = Cp)", "ωB97M-V": 170.6, "PBE0-D3(BJ)": 179.5, "r²SCAN-D4": 185.0, "ωB97M(2)": 179.2}, {"member": "Ti(MeCp)(OiPr)3 (Z = MeCp, methylcyclopentadienyl)", "ωB97M-V": 176.4, "PBE0-D3(BJ)": 183.4, "r²SCAN-D4": 190.0, "ωB97M(2)": 184.7}, {"member": "Ti(C5Me5)(OiPr)3 (Z = C5Me5, pentamethylcyclopentadienyl)", "ωB97M-V": 180.5, "PBE0-D3(BJ)": 186.2, "r²SCAN-D4": 192.1, "ωB97M(2)": 187.4}, {"member": "Ti(OiPr)4 (Z = OiPr, isopropoxo)", "ωB97M-V": 193.9, "PBE0-D3(BJ)": 204.1, "r²SCAN-D4": 206.2, "ωB97M(2)": 201.1}], "agreement": {"margin": 4.0, "all methods": {"on_each_member's_sign": {"agree": 4, "disagree": 0}, "on_each_pair's_order": {"agree": 4, "disagree": 0, "too_close_to_tell": 2}}, "PBE0-D3(BJ) against ωB97M-V": {"on_each_member's_sign": {"agree": 4, "disagree": 0}, "on_each_pair's_order": {"agree": 4, "disagree": 0, "too_close_to_tell": 2}, "mean_difference": 7.95, "mean_absolute_difference_as_percent_of_the_mean_size": 4.4, "mean_absolute_difference_in_changes_between_members_as_percent_of_their_mean_size": 20.8}, "r²SCAN-D4 against ωB97M-V": {"on_each_member's_sign": {"agree": 4, "disagree": 0}, "on_each_pair's_order": {"agree": 5, "disagree": 0, "too_close_to_tell": 1}, "mean_difference": 13.0, "mean_absolute_difference_as_percent_of_the_mean_size": 7.2, "mean_absolute_difference_in_changes_between_members_as_percent_of_their_mean_size": 13.1}, "ωB97M(2) against ωB97M-V": {"on_each_member's_sign": {"agree": 4, "disagree": 0}, "on_each_pair's_order": {"agree": 5, "disagree": 0, "too_close_to_tell": 1}, "mean_difference": 7.75, "mean_absolute_difference_as_percent_of_the_mean_size": 4.3, "mean_absolute_difference_in_changes_between_members_as_percent_of_their_mean_size": 8.4}}}, {"quantity": "the saddle point's enthalpy over the separate reactants at 298 K, in kJ/mol", "methods_and_checks": ["Single points, in Gaussian bases, on PBE0-D3(BJ) structures, with shared vibrational and spin–orbit terms. CCSD(T) is in a triple-zeta basis, with MP2's correction to quadruple zeta. A member may never have been made. The check that follows covers only the members that are marked as within it. A check on 9 measured activation energies (of β-hydride elimination from alkyls of B, Al and Ga, and of the decay of SiH4, Si2H6 and GeH4) missed its marks, as only 5 gave a saddle in PBE0. With ωB97M-V added for such saddles, 9 of the same cases give one, and ωB97M-V is off by a mean of 10 kJ/mol (6.3%), and most on Si2H6, whose saddle lies under its products. Its changes between like molecules are 83% off, and too few are clear for a verdict."], "members": [{"member": "TiCp(OiPr)3 (Z = Cp)", "ωB97M-V": 200.5, "PBE0-D3(BJ)": 202.0, "r²SCAN-D4": 198.4, "ωB97M(2)": 204.6}, {"member": "Ti(MeCp)(OiPr)3 (Z = MeCp, methylcyclopentadienyl)", "ωB97M-V": 201.3, "PBE0-D3(BJ)": 206.2, "r²SCAN-D4": 203.3, "ωB97M(2)": 207.3}, {"member": "Ti(C5Me5)(OiPr)3 (Z = C5Me5, pentamethylcyclopentadienyl)", "ωB97M-V": 208.1, "PBE0-D3(BJ)": 210.7, "r²SCAN-D4": 206.4, "ωB97M(2)": 213.0}, {"member": "Ti(OiPr)4 (Z = OiPr, isopropoxo)", "note": "In enthalpy the saddle lies below the separate products, so parting those takes more than this barrier.", "ωB97M-V": 184.9, "PBE0-D3(BJ)": 196.0, "r²SCAN-D4": 187.9, "ωB97M(2)": 190.2}], "agreement": {"margin": 4.0, "all methods": {"on_each_member's_sign": {"agree": 4, "disagree": 0}, "on_each_pair's_order": {"agree": 4, "disagree": 0, "too_close_to_tell": 2}}, "PBE0-D3(BJ) against ωB97M-V": {"on_each_member's_sign": {"agree": 4, "disagree": 0}, "on_each_pair's_order": {"agree": 5, "disagree": 0, "too_close_to_tell": 1}, "mean_difference": 5.02, "mean_absolute_difference_as_percent_of_the_mean_size": 2.5, "mean_absolute_difference_in_changes_between_members_as_percent_of_their_mean_size": 44.2}, "r²SCAN-D4 against ωB97M-V": {"on_each_member's_sign": {"agree": 4, "disagree": 0}, "on_each_pair's_order": {"agree": 4, "disagree": 0, "too_close_to_tell": 2}, "mean_difference": 0.3, "mean_absolute_difference_as_percent_of_the_mean_size": 1.1, "mean_absolute_difference_in_changes_between_members_as_percent_of_their_mean_size": 27.0}, "ωB97M(2) against ωB97M-V": {"on_each_member's_sign": {"agree": 4, "disagree": 0}, "on_each_pair's_order": {"agree": 5, "disagree": 0, "too_close_to_tell": 1}, "mean_difference": 5.07, "mean_absolute_difference_as_percent_of_the_mean_size": 2.6, "mean_absolute_difference_in_changes_between_members_as_percent_of_their_mean_size": 8.7}}}]}